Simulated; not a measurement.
{"formula": "KSr(BH4)3", "space_group": "Pna2_1", "property": "relaxed structure and formation energy", "method": {"name": "r²SCAN", "program": "dft", "known_error": "On compounds other than oxides and halides in our tests, it missed measured formation enthalpies by 0.06 eV per atom and volumes by 1.6% on average. Its competing phases and elements may have used one too. Put on one zero, their energies agreed within 0.13 meV per atom in nine of ten, but about one magnetic run in fifty ended in another state."}, "notes": ["The hull is built from a list of measured and predicted phases of these elements, in the same method. Most of those were relaxed by a learned potential and then loosely by DFT, which in a few left the potential's cell as it was.", "The formation energy leaves out zero-point energy, which matters with so much hydrogen.", "A label such as B1 counts that element's sites, in the structure's order.", "The formation energy is relative to bcc K, fcc Sr (ferromagnetic in r²SCAN, unlike the real metal; the moments lower that metal by about 8 meV per Sr atom), α-rhombohedral B and H₂ molecules.", "The gap in r²SCAN is typically 20 to 30% too narrow, by our tests."], "caution": "Some of these results are doubtful; see the notes after them.", "structure": {"cell": {"a": 8.133, "b": 8.059, "c": 11.247}, "sites": [["K", "4a", 0.025, 0.0084, -0.0176], ["Sr", "4a", 0.0312, 0.4959, 0.2523], ["B", "4a", 0.0594, 0.3961, 0.5138], ["B", "4a", 0.1522, 0.8282, 0.7066], ["B", "4a", 0.2536, 0.7823, 0.3169], ["H", "4a", 0.0004, 0.7059, 0.0811], ["H", "4a", 0.0509, 0.5163, -0.0248], ["H", "4a", 0.0111, 0.8015, 0.6759], ["H", "4a", 0.2077, 0.7433, 0.2178], ["H", "4a", 0.1811, 0.7066, 0.395], ["H", "4a", 0.1525, 0.9516, 0.7691], ["H", "4a", 0.1329, 0.3231, 0.435], ["H", "4a", 0.1565, 0.483, 0.5687], ["H", "4a", 0.1005, 0.2495, 0.8249], ["H", "4a", 0.2312, 0.9313, 0.3293], ["H", "4a", 0.2627, 0.3525, 0.1186], ["H", "4a", 0.2904, 0.2116, 0.262]], "relaxed_in": "r²SCAN", "before_relaxation": {"source": "a calculated one from the Materials Project", "space_group": "Pna2_1", "cell": {"a": 8.139, "b": 8.762, "c": 11.612}, "sites": [["K", "4a", 0.0308, 0.0562, 0], ["Sr", "4a", 0.0429, 0.528, 0.2417], ["B", "4a", 0.0793, 0.4843, 0.5138], ["B", "4a", 0.1701, 0.8553, 0.7158], ["B", "4a", 0.1921, 0.8172, 0.2835], ["H", "4a", 0.0029, 0.6339, 0.0186], ["H", "4a", 0.0107, 0.4044, 0.0155], ["H", "4a", 0.0435, 0.7812, 0.7071], ["H", "4a", 0.093, 0.8239, 0.2039], ["H", "4a", 0.1248, 0.7605, 0.3681], ["H", "4a", 0.1334, 0.9909, 0.7282], ["H", "4a", 0.1665, 0.4825, 0.4287], ["H", "4a", 0.175, 0.4893, 0.5949], ["H", "4a", 0.1936, 0.2331, 0.7566], ["H", "4a", 0.2392, 0.9456, 0.3086], ["H", "4a", 0.2451, 0.3433, 0.1281], ["H", "4a", 0.2493, 0.3132, 0.2992]]}}, "values": {"formation_energy_eV_per_atom": -0.438, "energy_above_hull_meV_per_atom": 0, "cohesive_energy_eV_per_atom": 3.34, "band_gap_eV": 6.59, "gap_is_direct": true, "least_direct_gap_eV": 6.59, "density_g_per_cm3": 1.54, "volume_Å3_per_atom": 10.84, "magnetic_order": "none", "dimensions_of_bonding": 3, "is_polar": true, "nearest_neighbours_Å": {"B–H": 1.22, "Sr–H": 2.45, "K–H": 2.65}, "neighbours": {"K": "10 H at 2.65 to 3.04 Å", "Sr": "12 H at 2.45 to 2.67 Å", "B1, B2 and B3": "4 H at 1.22 Å", "H1, H3, H6, H8, H9, H10 and H11": "1 B at 1.22 Å, 1 Sr at 2.45 to 2.67 Å and 1 K at 2.65 to 2.85 Å", "H2, H4 and H12": "1 B at 1.22 Å and 1 Sr at 2.49 to 2.60 Å", "H5": "1 B at 1.22 Å, 1 Sr at 2.64 Å and 2 K at 3.01 and 3.04 Å", "H7": "1 B at 1.22 Å, 1 Sr at 2.62 Å and 1 K at 3.01 Å"}, "shortest_distances_of_other_pairs_Å": {"Sr–B": 2.92, "K–B": 3.19}, "lowest_mixture_of_other_formulas": [{"formula": "Sr(BH4)2", "space_group": "Fddd", "share_of_atoms": 0.647, "formation_energy_eV_per_atom": -0.427, "structure_is_by_analogy": true}, {"formula": "KBH4", "space_group": "P4_2/nmc", "share_of_atoms": 0.353, "formation_energy_eV_per_atom": -0.455, "structure_is_from": "the Materials Project"}], "energy_above_that_mixture_meV_per_atom": -1}, "notes_on_the_results": {"notes": ["DFT reaches this structure both by itself and after a learned potential has taken the relaxation's first steps. No distortion of lower symmetry was looked for, except any that an order of spins or orbitals brings, so the crystal may be unstable against one.", "The crystal's relaxation moved far from the starting structure.", "Through its 12 H, Sr shares edges with 6 B. Through its 4 H, each B shares edges with 2 Sr. That count leaves out K.", "No moments survive from a start with parallel spins.", "The band gap is direct, at a point near k = (0, 0.11, 0). Here k is in the reciprocal axes of the conventional cell."]}, "run_times": {"relaxation_and_ground_state": ["The learned potential PET-MAD, first guess at the structure, which DFT may not use (68 atoms): 23 s on 4 vCPUs (AMD EPYC).", "r²SCAN single point, 3 runs (68 atoms): from 25 s to 31 s (both of those: 18 k-points, spin-polarised) on 16 vCPUs (AMD EPYC), summing to 84 s.", "r²SCAN relaxation, 3 runs (68 atoms): from 10 s (8 k-points, 2 steps) to 26 s (8 k-points, 11 steps) on 16 vCPUs (AMD EPYC), summing to 62 s.", "r²SCAN single point with band energies, 3 runs (68 atoms, 18 k-points): from 27 s (bands at 20 k-points) to 36 s (bands at 47 k-points) on 16 vCPUs (AMD EPYC), summing to 94 s.", "Together these used 66 vCPU-minutes."]}}